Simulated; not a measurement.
{"formula": "Ti5Si2Sb2", "space_group": "Cmce", "property": "relaxed structure and formation energy", "method": {"name": "r²SCAN", "program": "dft", "known_error": "On compounds other than oxides and halides in our tests, it missed measured formation enthalpies by 0.06 eV per atom and volumes by 1.6% on average. Its competing phases and elements may have used any of our builds. Put on one zero, their energies agreed within 0.13 meV per atom in nine of ten, but about one magnetic run in fifty ended in another state."}, "notes": ["A learned potential took the relaxation's first steps, and DFT finished it. No distortion of lower symmetry was looked for, except any that an order of spins or orbitals brings, so the crystal may be unstable against one.", "The values with spin–orbit coupling rest on a further run, with no atom moved. All the others leave it out.", "The hull is built from a list of measured and predicted phases of these elements, in the same method. Most of those were relaxed by a learned potential and then loosely by DFT, which in a few left the potential's cell as it was.", "In our tests the cohesive energies of 22 transition metals missed by 0.4 eV per atom on average, and a compound carries its elements' errors in proportion.", "The states at the Fermi level are averaged over about 0.1 eV.", "A label such as Ti1 counts that element's sites, in the structure's order.", "The formation energy is relative to ω-Ti (lower in r²SCAN than its usual form), diamond Si and rhombohedral Sb.", "Our list of phases has no other structure of this formula, so none was compared."], "structure": {"cell": {"a": 13.452, "b": 6.873, "c": 6.807}, "sites": [["Ti", "4a", 0, 0, 0], ["Ti", "16g", 0.1209, 0.1641, 0.3315], ["Si", "8f", 0, 0.1272, 0.6258], ["Sb", "8d", 0.209, 0, 0]], "relaxed_in": "r²SCAN", "before_relaxation": {"source": "a calculated one from the Alexandria database", "space_group": "Cmce", "cell": {"a": 13.525, "b": 6.878, "c": 6.81}, "sites": [["Ti", "4a", 0, 0, 0], ["Ti", "16g", 0.1209, 0.1647, 0.3308], ["Si", "8f", 0, 0.1275, 0.6261], ["Sb", "8d", 0.2097, 0, 0]]}}, "values": {"formation_energy_eV_per_atom": -0.729, "energy_above_hull_meV_per_atom": 0, "cohesive_energy_eV_per_atom": 4.93, "band_gap_eV": 0.0, "states_at_fermi_level_per_eV_per_atom": 0.63, "unenhanced_sommerfeld_coefficient_mJ_per_K2_per_mol_of_atoms": 1.49, "density_g_per_cm3": 5.69, "volume_Å3_per_atom": 17.48, "magnetic_order": "none", "formation_energy_with_spin_orbit_eV_per_atom": -0.728, "band_gap_with_spin_orbit_eV": 0.0, "states_at_fermi_level_with_spin_orbit_per_eV_per_atom": 0.63, "dimensions_of_bonding": 3, "is_polar": false, "nearest_neighbours_Å": {"Si–Si": 2.45, "Ti–Si": 2.58, "Ti–Sb": 2.79}, "neighbours": {"Ti1": "4 Si (2 at 2.69 and 2 at 2.70 Å), 2 Sb at 2.81 Å and 8 Ti (4 at 3.00 and 4 at 3.05 Å)", "Ti2": "3 Si (1 at 2.58, 1 at 2.59 and 1 at 2.60 Å), 3 Sb (1 at 2.79, 1 at 2.80 and 1 at 2.84 Å) and 4 Ti at 3.00 to 3.25 Å", "Si": "1 Si at 2.45 Å and 8 Ti at 2.58 to 2.70 Å", "Sb": "7 Ti at 2.79 to 2.84 Å"}, "shortest_distances_of_other_pairs_Å": {"Sb–Sb": 3.58, "Si–Sb": 3.89}, "lowest_mixture_of_other_formulas": [{"formula": "Ti4SiSb2", "space_group": "I4/mcm", "share_of_atoms": 0.518, "formation_energy_eV_per_atom": -0.686, "structure_is_from": "our own calculations"}, {"formula": "Ti5Si4", "space_group": "P4_12_12", "share_of_atoms": 0.333, "formation_energy_eV_per_atom": -0.819, "structure_is_from": "the Materials Project"}, {"formula": "TiSb", "space_group": "P6_3/mmc", "share_of_atoms": 0.148, "formation_energy_eV_per_atom": -0.567, "structure_is_from": "the Materials Project"}], "energy_above_that_mixture_meV_per_atom": -15}, "notes_on_the_results": {"notes": ["The relaxed crystal is itself among the listed phases, one from Alexandria.", "No lower state came from starting with parallel or opposed spins. The first, coarse run had moments, which died in the relaxation."]}, "run_times": {"relaxation_and_ground_state": ["The learned potential PET-MAD, first guess at the structure, which DFT may not use (18 atoms): 13 s on 4 vCPUs (Intel Xeon).", "r²SCAN single point, 2 runs (18 atoms): 9 s (5×5×5 k-mesh, light settings) and 20 s (36 k-points, spin-polarised) on 4 vCPUs (AMD EPYC).", "r²SCAN single point, 9 runs (18 atoms): from 11 s to 19 s (both of those: 5×5×5 k-mesh, spin-polarised, light settings) on 16 vCPUs (AMD EPYC), summing to 2.3 min.", "r²SCAN relaxation, 2 runs (18 atoms, 128 k-points, spin-polarised, 6 steps): 31 to 32 s each on 16 vCPUs (AMD EPYC).", "r²SCAN single point with band energies (18 atoms, 128 k-points, bands at 137 k-points): 24 s on 16 vCPUs (AMD EPYC).", "r²SCAN single point with density of states (18 atoms, 90 k-points, 720-point k-mesh for the density of states): 14 s on 16 vCPUs (AMD EPYC).", "r²SCAN+SOC single point with density of states (18 atoms, 90 k-points, 720-point k-mesh for the density of states): 72 s on 16 vCPUs (AMD EPYC).", "Together these used 85 vCPU-minutes."]}}